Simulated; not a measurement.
{"formula": "Hf4CuN2", "space_group": "Cmcm", "property": "electric field gradients and quadrupole couplings", "method": {"name": "r²SCAN", "program": "dft", "known_error": "In our tests on 74 crystals, 83 quadrupole couplings of various elements lay typically 10% from the measured ones, and within 25% four times in five, though small ones can be far off."}, "notes": ["The gradients are for atoms at rest. Vzz is the tensor's principal value of largest size. A coupling is the size of eQVzz/h, for the isotope's tabulated quadrupole moment Q (Stone, IAEA, INDC(NDS)-0833, 2021). A site's number counts its element's sites in the structure's order.", "Spin–orbit coupling is left out, which can move the gradients at and beside Hf. In our tests it moved some heavy elements' by next to nothing, and Bi's in Bi₂Se₃ by over half."], "caution": "Some of these results are doubtful; see the notes after them.", "values": {"sites": {"Hf1": {"Vzz_1e21_V_per_m2": 8.15, "asymmetry": 0.26, "isotope": "177Hf", "quadrupole_coupling_size_MHz": 664, "highest_NQR_line_MHz": 141}, "Hf2": {"Vzz_1e21_V_per_m2": 8.1, "asymmetry": 0.55, "isotope": "177Hf", "quadrupole_coupling_size_MHz": 660, "highest_NQR_line_MHz": 137}, "Hf3": {"Vzz_1e21_V_per_m2": -7.83, "asymmetry": 0.32, "isotope": "177Hf", "quadrupole_coupling_size_MHz": 638, "highest_NQR_line_MHz": 135}, "Cu": {"Vzz_1e21_V_per_m2": 3.36, "asymmetry": 0.69, "Vzz_axis": "along a", "isotope": "63Cu", "quadrupole_coupling_size_MHz": 17.9, "highest_NQR_line_MHz": 9.62}, "N": {"Vzz_1e21_V_per_m2": 0.49, "asymmetry": 0.93, "isotope": "14N", "quadrupole_coupling_size_MHz": 0.242, "highest_NQR_line_MHz": 0.238}}}, "structure": {"cell": {"a": 3.277, "b": 10.913, "c": 11.453}, "sites": [["Hf", "4a", 0, 0, 0], ["Hf", "4c", 0, 0.4281, 0.25], ["Hf", "8f", 0, 0.2635, 0.6092], ["Cu", "4c", 0, 0.1156, 0.25], ["N", "8f", 0, 0.3669, 0.0609]], "relaxed_in": "r²SCAN", "starting_structure": "a calculated one from the Alexandria database"}, "ground_state": {"method": "r²SCAN", "program": "dft", "energy_above_hull_meV_per_atom": 0, "magnetic_order": "none"}, "notes_on_the_results": {"notes": ["By Löwdin's projections, Cu's d orbitals hold 9.59 electrons, and dxy + dx²−y² − (dxz + dyz)/2 − dz² is −0.01, with z along the axis of Vzz. These counts move charge from anions to cations, so they compare only between sites with like neighbours, and to about 0.03 electron. A positive imbalance makes Vzz more positive, but uneven p orbitals, which aren't counted, often outweigh it.", "At Hf1, Hf2, Hf3 and N, a coarser mesh of k-points may change the gradient by up to a quarter, or by 0.04 × 10²¹ V/m² where it is small.", "Where the asymmetry is near 1, Vzz's sign and axis say little."]}, "run_times": {"this_property": ["r²SCAN single point with electric field gradients, 2 runs (14 atoms): 15 s (450 k-points) and 50 s (960 k-points) on 16 vCPUs.", "r²SCAN single point (14 atoms, 450 k-points): 22 s on 16 vCPUs (AMD EPYC).", "Together these used 23 vCPU-minutes."]}}